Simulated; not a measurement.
{"formula": "TiSn9O20", "space_group": "C2/m", "property": "vacancy", "of": {"defect": "Sn vacancy", "site": ["Sn", "4i", 0.1976, 0, 0.1988], "charge": 0}, "method": {"name": "r²SCAN supercell, relaxed in a fixed cell", "program": "dft", "known_error": "In 25 pure metals the vacancy's energy was 0.3 eV from the measured one on average and up to 1.1 eV off, and five vacancies other than O's in compounds with a gap were 0.2 to 1.1 eV too low; no alloy or metallic compound was checked, and of magnetic compounds only two oxides, whose O vacancies were 0.3 and 0.9 eV too high."}, "notes": ["It is in a supercell of 90 atoms that repeats every 10.0 Å.", "In the compound the chemical potential of Sn is at most its element's, and wherever it is lower, the vacancy costs less by as much.", "Only the neutral defect was calculated, though in a crystal with a gap a charged one may cost less.", "An element's sites are numbered in the order in which the structure lists them.", "The values leave out spin–orbit coupling.", "The remaining notes are on the crystal's structure and ground state.", "The gap in r²SCAN is typically 20 to 30% too narrow, by our tests."], "caution": "Some of these results are doubtful; see the notes after them.", "structure": {"cell": {"a": 14.379, "b": 6.705, "c": 7.425, "beta": 92.48}, "sites": [["Ti", "2a", 0, 0, 0], ["Sn", "2c", 0, 0, 0.5], ["Sn", "4i", 0.1976, 0, 0.1988], ["Sn", "4i", 0.1994, 0, 0.7015], ["Sn", "4i", 0.3992, 0, 0.4013], ["Sn", "4i", 0.4012, 0, 0.9022], ["O", "4g", 0, 0.2987, 0], ["O", "4i", 0.0565, 0, 0.2469], ["O", "4i", 0.1329, 0, 0.9428], ["O", "4i", 0.2599, 0, 0.4554], ["O", "4i", 0.338, 0, 0.1451], ["O", "4i", 0.4618, 0, 0.6567], ["O", "8j", 0.1009, 0.1946, 0.5952], ["O", "8j", 0.1999, 0.3056, 0.1976]], "relaxed_in": "r²SCAN", "starting_structure": "a calculated one from the Materials Project"}, "values": {"formation_energy_with_its_atom_put_in_its_element_eV": 11.5, "element_as": "grey Sn (space group Fd-3m)", "change_of_net_moment_muB": 0.0}, "ground_state": {"method": "r²SCAN", "program": "dft", "energy_above_hull_meV_per_atom": 11, "magnetic_order": "none"}, "notes_on_the_results": {"notes": ["Those differ slightly, which adds to the error of any difference between the runs, and can by itself fail a check.", "Of the sites that DFT relaxed, the cheapest is Sn2. With no atom moved, it would take 14.67 eV in a run without spin, and perhaps far less with spin. In the unrelaxed cell, electrons or holes crowd the bands, for which our own rough estimate has taken 0.18 eV off. Without such corrections, relaxing gains 3.36 eV.", "Relaxing moves the nearest atoms: 6 O by between 1.23 Å inwards and 0.29 Å outwards. That counts only the distance from the site, and the whole move is up to 2.05 Å. The distances that shorten by 0.4 Å or more, to under 3.6 Å, are 1 O–O from 3.25 to 1.39 Å, 1 O–O from 2.91 to 1.53 Å, 1 O–Ti from 4.93 to 3.01 Å, 1 O–Sn from 3.77 to 3.10 Å, 1 O–Sn from 4.81 to 3.23 Å, 1 O–O from 2.94 to 2.40 Å and 3 more, which may include new bonds.", "The crystal's gap in r²SCAN is 2.21 eV, and the vacancy leaves 4.0 electrons in it, about 0.4 eV above the valence band.", "A learned potential (PET-OMat) gave DFT its first guesses. It also pushed the atoms around this vacancy to look for other minima, and the lowest that it reached in that way led DFT to the form that counts. Such a search can miss a still lower one. 28 further starting structures for DFT, on three of the sites, had a new bond or two between the vacancy's anions, or one anion moved into the empty site. Those gave no clearly lower form. Also relaxed: Sn2 from a starting structure with an anion in the empty site, 0.13 eV higher (its largest move is O's 2.03 Å, its shortest new contact is O–O at 1.39 Å and its highest filled level lies about 0.4 eV above the valence band); Sn2 from a starting structure with an anion in the empty site, 0.20 eV higher (its largest move is O's 2.05 Å, its shortest new contact is O–O at 1.40 Å and its highest filled level lies about 0.5 eV above the valence band); Sn5 from a pushed guess, 0.22 eV higher (its largest move is O's 2.02 Å, its shortest new contact is O–O at 1.39 Å and its highest filled level lies about 0.5 eV above the valence band); Sn2 from a starting structure with bonded anions, 0.23 eV higher; Sn1 from a starting structure with bonded anions, 0.24 eV higher; Sn1 from a pushed guess, 0.29 eV higher; Sn2 from a starting structure with bonded anions, 0.30 eV higher; Sn5 from a starting structure with an anion in the empty site, 0.31 eV higher; Sn5 from a starting structure with bonded anions, 0.33 eV higher; Sn1 from a starting structure with bonded anions, 0.34 eV higher; Sn5 from a starting structure with bonded anions, 0.42 eV higher; Sn5 from a starting structure with bonded anions, 0.45 eV higher; and 19 more."]}, "run_times": {"this_property": ["The learned potential PET-OMat, relaxations of a supercell with a vacancy (89 atoms, 5 defect positions): 1.8 min on 16 vCPUs (Intel Xeon).", "r²SCAN relaxation in a fixed cell, 50 runs (8 k-points): from 37 s (89 atoms, 7 steps) to 4.8 min (89 atoms, spin-polarised, 10 steps) on 16 vCPUs, summing to 98 min.", "r²SCAN single point, 93 runs: from 14 s (30 atoms, 81 k-points) to 2.8 min (89 atoms, 8 k-points, spin-polarised) on 16 vCPUs (AMD EPYC), summing to 95 min.", "r²SCAN single point (30 atoms, 24 k-points): 19 s on 4 vCPUs (AMD EPYC).", "r²SCAN single point, 3 runs (89 atoms, 8 k-points, spin-polarised): 3.0 to 3.9 min each on 16 vCPUs (AMD EPYC), summing to 9.9 min.", "Together these used 55 vCPU-hours.", "Its runs, timed or not, include those on the perfect crystal, but not any shared ones behind its element's energy."]}}